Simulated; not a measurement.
{"formula": "SrSnOSe", "space_group": "Pnma", "property": "effective masses", "method": {"name": "r²SCAN+rVV10 without spin–orbit coupling or phonons, as the bare bands' conductivity masses, averaged over each edge's carriers at 300 K", "program": "The DFT code and BoltzTraP2 26.3.1", "known_error": "In our tests against HSE06 with spin–orbit coupling, r²SCAN's mean masses were 8% off for the electrons of 12 semiconductors and 13% off for the holes of nine, which were mostly too light."}, "notes": ["The layers lie in the ab plane.", "A carrier's mass is the harmonic mean over directions.", "The distance to the next band is the least at one k-point, among the states within 0.1 eV of the edge.", "Spin–orbit coupling on its heavy atoms can change the masses markedly.", "The remaining notes are on the crystal's structure and ground state.", "The gap in r²SCAN+rVV10 is typically 20 to 30% too narrow, by our tests."], "structure": {"cell": {"a": 7.417, "b": 3.99, "c": 12.97}, "sites": [["Sr", "4c", 0.1883, 0.25, 0.0623], ["Sn", "4c", 0.1815, 0.25, 0.7917], ["O", "4c", 0.4944, 0.25, 0.5951], ["Se", "4c", 0.123, 0.25, 0.3866]], "relaxed_in": "r²SCAN+rVV10", "starting_structure": "a calculated one from the Open Quantum Materials Database"}, "values": {"electron_mass_mₑ": 0.64, "electron_masses_by_direction_mₑ": {"along b": 0.3, "along a": 1.4, "along c": 1.5}, "electron_mass_within_layers_mₑ": 0.5, "electron_density_of_states_mass_mₑ": 0.96, "effective_density_of_conduction_states_at_300_K_per_cm3": 2.4e+19, "conduction_bottom_at": "Γ", "distance_to_the_next_conduction_band_eV": 0.0, "hole_mass_mₑ": 0.86, "hole_masses_by_direction_mₑ": {"along c": 0.45, "along a": 1.3, "along b": 1.9}, "hole_mass_within_layers_mₑ": 1.6, "hole_density_of_states_mass_mₑ": 1.0, "effective_density_of_valence_states_at_300_K_per_cm3": 2.6e+19, "valence_top_at": "Γ", "distance_to_the_next_valence_band_eV": 0.26}, "ground_state": {"method": "r²SCAN+rVV10", "program": "dft", "energy_above_hull_meV_per_atom": 116, "magnetic_order": "none"}, "run_times": {"this_property": ["r²SCAN+rVV10 single point with band energies, 6 runs (16 atoms, 24 k-points): from 12 s (bands at 40 k-points) to 50 s (bands at 320 k-points) on 16 vCPUs (AMD EPYC), summing to 3.3 min.", "BoltzTraP2, band interpolation and Boltzmann transport (16 atoms, 6 bands, 724 irreducible k-points): 20 s on 4 vCPUs (AMD EPYC).", "Together these used 54 vCPU-minutes."]}}